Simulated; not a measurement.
{"formula": "SrSnO3", "space_group": "Cmcm", "property": "point defect", "of": {"defect": "Li on Sr's site"}, "method": {"name": "r²SCAN supercell at one k-point, searched from several starting structures in PBEsol, corrected for its size, and set against HSE06's band edges", "program": "VASP 6.6.1, with our DFT code for the band edges and the permittivity, and pydefect 0.10.1 for the correction", "known_error": "Twenty-four acceptors' levels were 0.26 eV from measured ones on average, and mostly too deep, and localised holes were up to 0.8 eV too deep; formation energies were 0.5 eV off for Schottky and Frenkel pairs, nearly all in halides, and a like calculation of neutral oxygen vacancies was 0.8 eV off."}, "notes": ["Charges from +3 to −1 were calculated, in a supercell of 50 atoms whose images lie 9.5 Å apart. There, at one mean-value k-point, away from Γ, VASP relaxed 14 defect structures with PBEsol, and then, with r²SCAN, the best at each charge that the defect held. A relaxation stops, often at its first step in the second functional, once it is predicted to gain under 4 meV more in the first or 8 meV in the second, and that gain is counted. One that runs out of steps may have up to 50 meV left. The size correction (after Kumagai and Oba) uses a static permittivity of 11.0 to 13.3 by axis.", "The remaining notes are on the crystal's structure and ground state.", "The gap in r²SCAN is typically 20 to 30% too narrow, by our tests."], "caution": "Some of these results are doubtful; see the notes after them.", "values": {"host_band_gap_eV": 4.13, "stable_charges": [0, -1], "further_charges_may_be_stable": true, "transition_levels": [{"charges": "0/-1", "above_valence_band_eV": 1.11, "below_conduction_band_eV": 3.02, "kind": "hole localised at the defect"}], "formation_energy_with_fermi_level_at_valence_band_top_eV": {"+1": 1.82, "0": 1.76, "-1": 2.87}, "formation_energy_with_fermi_level_in_mid_gap_eV": 0.81, "growth_for_these_energies": {"favours_the_defect": "most", "chemical_potentials_from_elements_at_0_K_eV": {"Li": -2.76, "Sr": -5.37}, "in_equilibrium_with": ["the phases into which the crystal would decompose, in its place", "O₂ gas at 1000 K and 1 bar", "solid Sr₃Sn₂O₇ from the Materials Project", "solid Sr₂Sn₃O₈ (structure by analogy)", "solid Li₂SnO₃"]}, "unpaired_electrons": {"0": 1, "-1": 0}, "capture_of_a_carrier": {"charge_before": 0, "captures": "electron", "zero_phonon_line_eV": 3.02, "relaxation_energy_eV": 1.01, "mean_phonon_energy_meV": 48, "huang_rhys_factor": 20.9, "classical_barrier_to_nonradiative_capture_eV": 0.99, "emission_peak_if_radiative_eV": 2.01, "emission_width_at_300_K_eV": 0.61}}, "structure": {"cell": {"a": 3.187, "b": 10.78, "c": 7.706}, "sites": [["Sr", "4c", 0, 0.2562, 0.25], ["Sn", "4a", 0, 0, 0], ["O", "4c", 0, 0.9337, 0.25], ["O", "8f", 0, 0.3748, 0.5489]], "relaxed_in": "r²SCAN", "starting_structure": "a calculated one from the Alexandria database"}, "ground_state": {"method": "r²SCAN", "program": "our DFT code", "energy_above_hull_meV_per_atom": 68, "magnetic_order": "none"}, "notes_on_the_results": {"notes": ["Aligned by the mean electrostatic potential, HSE06's valence-band top lies 0.84 eV below r²SCAN's, and its conduction-band bottom 0.14 eV above r²SCAN's, whose gap is 3.15 eV with the supercell's settings. These values leave out spin–orbit coupling, which hardly changes the ground state's gap. Unless it is said below, a deep level stays put while those edges move, so its depth changes by that edge's shift.", "At the level (0/−1) the hole is localised on a single O (one with 1 Li, 2 Sn and 2 Sr neighbours). Its energy is taken from the orbital that it empties, in the distorted cell with that orbital filled, since r²SCAN would spread it out, and moves with the valence-band top from r²SCAN to HSE06. It isn't known whether the defect can turn positive, since no starting structure put a second hole into the first one's distortion.", "At a charge of −1, it has 4 O at 1.88 to 2.35 Å, where Sr had 8 O at 2.49 to 2.63 Å (of which 4 O are now 3.24 to 3.29 Å away), and lies 0.9 Å off the site. At a charge of 0 the defect has the localised hole. 77% of its orbital is on one O. The O's 2 bonds to Sn, of 2.11 Å, lengthen by 0.09 Å, its bond to Li, of 2.35 Å, lengthens by 0.52 Å, and its 2 bonds to Sr, of 2.64 Å, hardly change. The O moves 0.24 Å relative to those neighbours.", "At a charge of +1 it or the atoms near it can rearrange, but the best such structure that was found misses being stable by 0.06 eV where it comes nearest: it has 6 O at 2.07 to 2.58 Å, where Sr had 8 O at 2.49 to 2.63 Å (of which 2 O are now 2.93 to 2.96 Å away), and 2 O atoms have moved 0.8 Å towards the defect's site, and two O have formed a bond of 1.53 Å.", "These energies put the crystal 29 meV per atom above its competing phases of other formulas, which is within the functional's error, so it is taken as level with them, which narrows the chemical potentials' range or fixes them.", "At a charge of 0 the defect can capture an electron from the conduction-band bottom, which frees 3.02 eV. The atoms then move, by 2.3 amu^½ Å in mass-weighted distance, and give 1.01 eV to phonons, so the emission peaks at 2.01 eV. Of that relaxation, 0.42 eV is the correction for the cell's size, mostly for the ions' polarisation beyond it. The motion and its forces are only those within the cell. By the forces that set off that motion, the phonons' mean energy is 48 meV, and so the Huang–Rhys factor is 21. That makes the band 0.52 eV wide at half its height in the cold, and 0.61 eV at 300 K. The two states' parabolas cross 0.99 eV up, which is the classical barrier to capture without light. Any error in HSE06's gap passes into these energies. Stiff modes rule the phonons' mean energy, so the Huang–Rhys factor is a lower bound. In our tests in GaN, this method's emission peaks were 0.15 to 0.9 eV too low.", "By this method a hole also traps itself in the perfect crystal, by 0.78 eV, so no more than the rest of its depth binds it to the defect.", "O₂ is taken as no richer than at 1000 K and 1 bar, and all else is at 0 K. With the Fermi level less than 1.26 eV below the conduction-band bottom its energy is below zero, so it would form until it had pushed the Fermi level back.", "Only the nearest neighbours are listed, so longer bonds may be left out. HSE06 often makes so wide a gap too narrow, by a few tenths of an eV or, in the widest, by over 2 eV, so levels may lie further from one edge or both than is given, and one just inside the true gap may be missed. The edges' error also passes into the formation energies of charged states, and of those with a shallow or localised carrier.", "The remaining notes are on the crystal's structure and ground state.", "The crystal lies 68 meV per atom above another structure of this formula, a measured one (COD 9014162) in space group Pnma."]}, "run_times": {"this_property": ["Our DFT code, r²SCAN single point (10 atoms, 80 k-points): 4 s on 4 vCPUs (AMD EPYC).", "Our DFT code, HSE06 single point with band energies (10 atoms, 48 k-points, bands at 1 k-point): 31 s on 16 vCPUs (Intel Xeon).", "Our DFT code, r²SCAN single point with band energies (10 atoms, 144 k-points, bands at 4 k-points): 9 s on 4 vCPUs (Intel Xeon).", "Our DFT code, r²SCAN DFPT Γ-point phonons, permittivity and Born charges with their ground state (10 atoms, 80 k-points, further k-points of its own for the field's response): 31 s on 16 vCPUs (Intel Xeon).", "pydefect, finite-size charge corrections, 23 runs: 1 to 2 s each on 4 vCPUs (AMD EPYC), summing to 42 s.", "Its runs, timed or not, include those on the perfect crystal, and any on an element, but not those behind its hull of competing phases."]}}